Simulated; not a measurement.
{"formula": "LaPuH2I4", "space_group": "P-6m2", "property": "relaxed structure and formation energy", "method": {"name": "r²SCAN+rVV10", "program": "dft", "known_error": "On compounds of Pa to Cm in our tests, with or without rVV10, it missed over 50 measured formation enthalpies by 0.07 to 0.08 eV per atom and 147 volumes by 2.2% on average."}, "notes": ["A learned potential took the relaxation's first steps, and DFT finished it. No distortion of lower symmetry was looked for, except any that an order of spins or orbitals brings, so the crystal may be unstable against one.", "The values with spin–orbit coupling rest on a further run, with no atom moved and the spins started along c. All the others leave it out. With Pa to Cm we haven't tested the coupling's effect on the formation energy against measurement, and it can differ much between functionals and between programs.", "The hull is built from a list of measured and predicted phases of these elements, in the same method. Most of those were relaxed by a learned potential and then loosely by DFT, which in a few left the potential's cell as it was.", "In our tests the cohesive energies of Th to Cm missed by up to 1 eV per atom.", "The density takes Pu's mass number as 244.", "The formation energy leaves out zero-point energy, which matters with so much hydrogen.", "A label such as H1 counts that element's sites, in the structure's order.", "Our list of phases has no other structure of this formula, so none was compared.", "A partly filled 5f shell has several states in r²SCAN, and a calculation can end in one that is up to 0.1 eV per atom above the lowest, with another gap and another ranking of the magnetic orders.", "The moments on plutonium are the spins alone, without the orbital moment, which opposes the spin and is usually as large or larger. The real moments on plutonium, and their order, may be quite different, or they may vanish. With five 5f electrons plutonium's real moment is about 1 μB at most, and with six it is zero, so a larger spin here doesn't mean a larger real moment.", "Plutonium has no stable isotope, so this crystal is radioactive.", "With spin–orbit coupling a gap in r²SCAN+rVV10 is usually too narrow, so it needn't be nearer the real one than the gap without.", "r²SCAN+rVV10 can choose the wrong magnetic order, or give one to a crystal that really has none."], "caution": "Some of these results are doubtful; see the notes after them.", "values": {"formation_energy_eV_per_atom": -1.362, "energy_above_hull_meV_per_atom": 5, "cohesive_energy_eV_per_atom": 3.66, "band_gap_eV": 0.6, "gap_is_direct": false, "least_direct_gap_eV": 0.66, "density_g_per_cm3": 6.43, "volume_Å3_per_atom": 28.82, "magnetic_order": "ferromagnetic", "kind_of_order_is_decided_in_this_method": false, "net_moment_μB_per_formula_unit": 5.0, "formation_energy_with_spin_orbit_eV_per_atom": -1.342, "band_gap_with_spin_orbit_eV": 0.48, "dimensions_of_bonding": 2, "is_polar": false, "nearest_neighbours_Å": {"La–H": 2.39, "Pu–H": 2.39, "Pu–I": 3.2, "La–I": 3.26}, "neighbours": {"La": "3 H at 2.39 Å and 6 I at 3.26 Å [LaH₃I₆ tricapped trigonal prism]", "Pu": "3 H at 2.39 Å and 6 I at 3.20 Å", "H1": "3 La at 2.39 Å", "H2": "3 Pu at 2.39 Å", "I1": "3 Pu at 3.20 Å", "I2": "3 La at 3.26 Å"}, "lowest_mixture_of_other_formulas": [{"formula": "LaHI2", "space_group": "P6_3/mmc", "share_of_atoms": 0.5, "formation_energy_eV_per_atom": -1.515, "structure_is_by_analogy": true}, {"formula": "PuHI2", "space_group": "R3m", "share_of_atoms": 0.5, "formation_energy_eV_per_atom": -1.219, "structure_is_from": "Alexandria"}], "energy_above_that_mixture_meV_per_atom": 5}, "structure": {"cell": {"a": 4.143, "c": 15.509}, "sites": [["La", "1a", 0, 0, 0], ["Pu", "1b", 0, 0, 0.5], ["H", "1c", "1/3", "2/3", 0], ["H", "1f", "2/3", "1/3", 0.5], ["I", "2h", "1/3", "2/3", 0.3631], ["I", "2i", "2/3", "1/3", 0.1424]], "relaxed_in": "r²SCAN+rVV10", "before_relaxation": {"source": "a calculated one from the Open Quantum Materials Database", "space_group": "P-6m2", "cell": {"a": 4.153, "c": 16.27}, "sites": [["La", "1a", 0, 0, 0], ["Pu", "1b", 0, 0, 0.5], ["H", "1c", "1/3", "2/3", 0], ["H", "1f", "2/3", "1/3", 0.5], ["I", "2h", "1/3", "2/3", 0.3711], ["I", "2i", "2/3", "1/3", 0.1354]]}}, "notes_on_the_results": {"notes": ["Through its 3 H and 6 I, La shares faces with 6 La. Through its 3 H and 6 I, Pu shares faces with 6 Pu.", "The strongest bonds, judged by their lengths, form layers, and the shortest contact between those is I–I at 4.18 Å.", "The formation energy is relative to double hcp La, distorted δ-Pu (not its usual form, antiferromagnetic in r²SCAN+rVV10, unlike the real metal), H₂ molecules and solid I₂.", "The magnetic order is undecided, since the lowest states are too close to rank with confidence.", "A distortion to a lower symmetry shifts atoms by up to 0.02 Å, which is averaged out in the structure that is given. Before that averaging, Pu has 3 H (2 at 2.38 and 1 at 2.41 Å).", "The band gap is indirect, from A to a point near k = (0.14, 0.14, 0). Both edges of the gap belong to the majority spin. The least direct gap within one spin lies at a point near k = (0.14, 0.12, 0.06). r²SCAN puts the filled 5f levels of plutonium too high and the empty ones too low, so the real gap may be much wider than r²SCAN's, as it was by 1.5 to 2 eV in our tests of three dioxides. Here k is in the reciprocal axes of the conventional cell.", "Spin–orbit coupling changes the gap by at most a third, and on average narrows the direct gaps by under a third of the least one, so the bands are taken not to be inverted by it."]}, "run_times": {"relaxation_and_ground_state": ["The learned potential PET-OMat, first guess at the structure, which DFT may not use (8 atoms): 8 s on 4 vCPUs (Intel Xeon).", "r²SCAN+rVV10 single point, 14 runs (spin-polarised): from 48 s to 2.9 min (both of those: 16 atoms, 36 k-points, light settings) on 4 vCPUs, summing to 20 min.", "r²SCAN+rVV10 single point, 6 runs (spin-polarised): from 14 s (16 atoms, 36 k-points, light settings) to 1.9 min (16 atoms, 96 k-points) on 16 vCPUs, summing to 5.9 min.", "r²SCAN+rVV10 relaxation, 6 runs (spin-polarised): from 2.1 min (16 atoms, 49 k-points, 2 steps) to 11 min (32 atoms, 20 k-points, 6 steps) on 16 vCPUs, summing to 27 min.", "r²SCAN+rVV10 single point with band energies, 2 runs (8 atoms, 192 k-points, spin-polarised): 95 s (bands at 132 k-points) and 3.1 min (bands at 35 k-points) on 16 vCPUs.", "r²SCAN+rVV10 single point with band energies (8 atoms, 48 k-points, bands at 18 k-points, spin-polarised): 3.3 min on 4 vCPUs (Intel Xeon).", "r²SCAN+rVV10+SOC single point with band energies, 2 runs (8 atoms, 48 k-points): 62 s (bands at 18 k-points) and 4.3 min (with a search for the band edges over many further k-points) on 16 vCPUs.", "Together these used 13 vCPU-hours."]}}